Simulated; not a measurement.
{"formula": "Ni2Pt9Zn", "space_group": "P4/mmm", "property": "altermagnetism and spin splitting", "method": {"name": "r²SCAN", "program": "dft", "known_error": "Its classing of a given order agreed with a second analysis for all 137 antiferromagnets in our tests, so it is as sure as the calculated order and structure."}, "notes": ["The values leave out spin–orbit coupling.", "The remaining notes are on the crystal's structure and ground state.", "r²SCAN can give a metal moments that are too large, or that the real one lacks, and can choose the wrong order."], "structure": {"cell": {"a": 3.862, "c": 11.61}, "sites": [["Ni", "2g", 0, 0, 0.3359], ["Pt", "1c", 0.5, 0.5, 0], ["Pt", "2e", 0, 0.5, 0.5], ["Pt", "2h", 0.5, 0.5, 0.3342], ["Pt", "4i", 0, 0.5, 0.1695], ["Zn", "1a", 0, 0, 0]], "relaxed_in": "r²SCAN", "starting_structure": "a calculated one from the Alexandria database"}, "values": {"is_altermagnet": false, "largest_spin_moment_within_a_sphere_μB": 1.04}, "ground_state": {"method": "r²SCAN", "program": "dft", "energy_above_hull_meV_per_atom": 13, "magnetic_order": "antiferromagnetic"}, "notes_on_the_results": {"notes": ["In the calculated order, spins are opposed in all of the Ni–Ni pairs at 3.81 Å and in all at 3.86 Å. The real crystal's pattern can be another.", "It isn't an altermagnet, since a translation takes one spin's atoms to the other's, which makes the two spins' bands the same at every k-point. None of the orders that were searched is one."]}}